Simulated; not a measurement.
{"series": "Cl at the interfaces of Ru (hcp)", "what_changes": "the other material or the faces that meet", "about": "These values are gathered from the members' own records, and the series may have further members that aren't given here. A pair of members is compared in the methods that have both. The methods disagree on it if two put it in opposite orders, each by more than any stated margin, and it's otherwise too close to tell if one is within that margin. Signs are counted likewise. A percentage is null where the mean size is within the margin. Agreement between methods doesn't show that they're right.", "quantities": [{"quantity": "segregation energy, in eV: the guest's lowest form at the interface less its lowest in the bulk, so negative where it's bound", "methods_and_checks": [{"for": ["coincidence interface of Ru(0001) with two sheets of graphene"], "about": "r²SCAN+rVV10 relaxations, from a learned potential's search, with the other methods as single points on those structures, scaled to their own lattices. They're at 0 K, with one guest in a small periodic cell. In our tests on 6 cases at interfaces, twice the area moved the lowest segregation energy by 0.04 eV on average (8% of the mean size, and at most 0.11 eV), and the change in the work of separation by 0.07 eV on average (8% of the mean size, and at most 0.18 eV). Harder searches on other potentials found a form over 0.05 eV lower, in the bulk or at the interface, in none of 20 random cases, and on the faces in 4 of 20. None of those tests had a compound wire or SiO2. Too few measurements could be compared to pass or fail our segregation energies at interfaces. Against the only one, a loosely measured enthalpy at Al's interface with Al₂O₃, r²SCAN bound the guest too weakly, by 57% of the measured size."}, {"for": ["coincidence interface of Ru(0001) with Al-terminated α-Al2O3(0001)", "coincidence interface of Ru(0001) with β-Si3N4(0001)", "coincidence interface of Ru(0001) with N-terminated WC-type TaN(0001)", "coincidence interface of Ru(0001) with N-terminated wurtzite AlN(000-1)", "coincidence interface of Ru(0001) with Si-terminated 3C-SiC(111)", "coincidence interface of Ru(0001) with O-terminated α-quartz SiO2(0001)", "coincidence interface of Ru(0001) with Ti(0001)", "coincidence interface of Ru(0001) with bcc Ta(110)", "coincidence interface of Ru(0001) with Ta-terminated WC-type TaN(0001)"], "about": "r²SCAN relaxations, from a learned potential's search, with the other methods as single points on those structures, scaled to their own lattices. They're at 0 K, with one guest in a small periodic cell. In our tests on 6 cases at interfaces, twice the area moved the lowest segregation energy by 0.04 eV on average (8% of the mean size, and at most 0.11 eV), and the change in the work of separation by 0.07 eV on average (8% of the mean size, and at most 0.18 eV). Harder searches on other potentials found a form over 0.05 eV lower, in the bulk or at the interface, in none of 20 random cases, and on the faces in 4 of 20. None of those tests had a compound wire or SiO2. Too few measurements could be compared to pass or fail our segregation energies at interfaces. Against the only one, a loosely measured enthalpy at Al's interface with Al₂O₃, r²SCAN bound the guest too weakly, by 57% of the measured size."}], "members": [{"member": "coincidence interface of Ru(0001) with two sheets of graphene", "note": "In RPBE+D4, at the interface, the program questioned a state or an energy (dispersion_reference_change).", "r²SCAN+rVV10": -3.1, "rev-vdW-DF2": -2.89, "RPBE+D4": -3.0}, {"member": "coincidence interface of Ru(0001) with Al-terminated α-Al2O3(0001)", "note": "Some forms at the interface were set aside, since their host stayed below the clean cell's energy without the guest. So that cell isn't its own lowest form."}, {"member": "coincidence interface of Ru(0001) with β-Si3N4(0001)", "r²SCAN": -3.33, "PBEsol": -3.4, "RPBE": -3.1}, {"member": "coincidence interface of Ru(0001) with N-terminated WC-type TaN(0001)", "r²SCAN": -2.3, "PBEsol": -2.2, "RPBE": -2.18}, {"member": "coincidence interface of Ru(0001) with N-terminated wurtzite AlN(000-1)", "r²SCAN": -2.21, "PBEsol": -2.1, "RPBE": -2.0}, {"member": "coincidence interface of Ru(0001) with Si-terminated 3C-SiC(111)", "r²SCAN": -2.01, "PBEsol": -1.68, "RPBE": -1.83}, {"member": "coincidence interface of Ru(0001) with O-terminated α-quartz SiO2(0001)", "note": "A form that counts at the interface moves three or more of the host's atoms by over 0.6 Å in this narrow cell, so its energy may depend on the coverage. In its lowest form at the interface the two sides have sheared by 0.4 Å, which one atom couldn't do to a wide interface, so its energy depends on the cell's coverage.", "r²SCAN": -3.91, "PBEsol": -3.79, "RPBE": -3.4}, {"member": "coincidence interface of Ru(0001) with Ti(0001)", "note": "Some forms at the interface were set aside, since their host stayed below the clean cell's energy without the guest. So that cell isn't its own lowest form. A form at the interface that relaxed about 3.1 eV lower isn't counted, since in it the guest had moved into a grain.", "r²SCAN": -1.86, "PBEsol": -1.81, "RPBE": -1.69}, {"member": "coincidence interface of Ru(0001) with bcc Ta(110)", "r²SCAN": -1.58, "PBEsol": -1.56, "RPBE": -1.42}, {"member": "coincidence interface of Ru(0001) with Ta-terminated WC-type TaN(0001)", "r²SCAN": -1.37, "PBEsol": -1.41, "RPBE": -1.21}]}, {"quantity": "change in the ideal work of separation, in eV for each guest, when the interface is parted into two free faces, with the guest on the face of the wire", "methods_and_checks": [{"for": ["coincidence interface of Ru(0001) with two sheets of graphene"], "about": "r²SCAN+rVV10 relaxations, from a learned potential's search, with the other methods as single points on those structures, scaled to their own lattices. They're at 0 K, with one guest in a small periodic cell. In our tests on 6 cases at interfaces, twice the area moved the lowest segregation energy by 0.04 eV on average (8% of the mean size, and at most 0.11 eV), and the change in the work of separation by 0.07 eV on average (8% of the mean size, and at most 0.18 eV). Harder searches on other potentials found a form over 0.05 eV lower, in the bulk or at the interface, in none of 20 random cases, and on the faces in 4 of 20. None of those tests had a compound wire or SiO2. This sort missed its lab check, of the sign of a guest's effect on adhesion. With the guest in the lowest form that counted on either face, r²SCAN (in some cases r²SCAN+rVV10) had the right sign in 12 of 13 cases where it lowers a measured adhesion, and in 6 of 11 where it raises one (3 of 11 before we found values on oxides' faces unsound, and stopped counting them). With the guest kept on the wire's face those were 9 of 13 and 9 of 11. Most of the measurements are loose, and a bare face can be far more reactive than a real one."}, {"for": ["coincidence interface of Ru(0001) with Al-terminated α-Al2O3(0001)", "coincidence interface of Ru(0001) with β-Si3N4(0001)", "coincidence interface of Ru(0001) with N-terminated WC-type TaN(0001)", "coincidence interface of Ru(0001) with N-terminated wurtzite AlN(000-1)", "coincidence interface of Ru(0001) with Si-terminated 3C-SiC(111)", "coincidence interface of Ru(0001) with O-terminated α-quartz SiO2(0001)", "coincidence interface of Ru(0001) with Ti(0001)", "coincidence interface of Ru(0001) with bcc Ta(110)", "coincidence interface of Ru(0001) with Ta-terminated WC-type TaN(0001)"], "about": "r²SCAN relaxations, from a learned potential's search, with the other methods as single points on those structures, scaled to their own lattices. They're at 0 K, with one guest in a small periodic cell. In our tests on 6 cases at interfaces, twice the area moved the lowest segregation energy by 0.04 eV on average (8% of the mean size, and at most 0.11 eV), and the change in the work of separation by 0.07 eV on average (8% of the mean size, and at most 0.18 eV). Harder searches on other potentials found a form over 0.05 eV lower, in the bulk or at the interface, in none of 20 random cases, and on the faces in 4 of 20. None of those tests had a compound wire or SiO2. This sort missed its lab check, of the sign of a guest's effect on adhesion. With the guest in the lowest form that counted on either face, r²SCAN (in some cases r²SCAN+rVV10) had the right sign in 12 of 13 cases where it lowers a measured adhesion, and in 6 of 11 where it raises one (3 of 11 before we found values on oxides' faces unsound, and stopped counting them). With the guest kept on the wire's face those were 9 of 13 and 9 of 11. Most of the measurements are loose, and a bare face can be far more reactive than a real one."}], "members": [{"member": "coincidence interface of Ru(0001) with two sheets of graphene", "note": "In RPBE+D4, at the interface, the program questioned a state or an energy (dispersion_reference_change).", "r²SCAN+rVV10": -3.37, "rev-vdW-DF2": -3.12, "RPBE+D4": -3.13}, {"member": "coincidence interface of Ru(0001) with Al-terminated α-Al2O3(0001)", "note": "Some forms at the interface were set aside, since their host stayed below the clean cell's energy without the guest. So that cell isn't its own lowest form.", "r²SCAN": -4.6, "PBEsol": -4.34, "RPBE": -4.35}, {"member": "coincidence interface of Ru(0001) with β-Si3N4(0001)", "note": "So its faces are metastable, and the value of a guest that disturbs them is unsure by up to about 0.7 eV. The bare Si3N4 is rough and soft. ", "r²SCAN": -3.04, "PBEsol": -2.73, "RPBE": -2.95}, {"member": "coincidence interface of Ru(0001) with N-terminated WC-type TaN(0001)", "note": "Relaxed again without the guest, the host of the form on the TaN ends in another form, 0.57 eV below the clean parted cell in r²SCAN. The guest's energies there count from that host. If it takes that form only once the guest has gone, they're too high by as much. So its faces are metastable, and the value of a guest that disturbs them is unsure by up to about 0.5 eV.", "r²SCAN": -4.05, "PBEsol": -3.91, "RPBE": -3.86}, {"member": "coincidence interface of Ru(0001) with N-terminated wurtzite AlN(000-1)", "note": "In r²SCAN, PBEsol and RPBE, on the faces, the cell without the guest is magnetic, and the guest can change its moments. ", "r²SCAN": -4.14, "PBEsol": -4.02, "RPBE": -4.04}, {"member": "coincidence interface of Ru(0001) with Si-terminated 3C-SiC(111)", "note": "In r²SCAN, PBEsol and RPBE, on the faces, the cell without the guest is magnetic, and the guest can change its moments. ", "r²SCAN": -4.34, "PBEsol": -4.43, "RPBE": -4.21}, {"member": "coincidence interface of Ru(0001) with O-terminated α-quartz SiO2(0001)", "note": "A form that counts at the interface moves three or more of the host's atoms by over 0.6 Å in this narrow cell, so its energy may depend on the coverage. In its lowest form at the interface the two sides have sheared by 0.4 Å, which one atom couldn't do to a wide interface, so its energy depends on the cell's coverage. So its faces are metastable, and the value of a guest that disturbs them is unsure by up to about 3.3 eV. The bare oxygen-rich face is far more reactive than a real one, and the lowest way of pairing its oxygens wasn't searched for.", "r²SCAN": -2.46, "PBEsol": -2.34, "RPBE": -2.66}, {"member": "coincidence interface of Ru(0001) with Ti(0001)", "note": "Some forms at the interface were set aside, since their host stayed below the clean cell's energy without the guest. So that cell isn't its own lowest form. A form at the interface that relaxed about 3.1 eV lower isn't counted, since in it the guest had moved into a grain. In r²SCAN, PBEsol and RPBE, on the faces, the cell without the guest is magnetic, and the guest can change its moments. The clean Ru parts more easily within itself, so this isn't where the joint would break, and its own atoms may also gain by staying on the other face.", "r²SCAN": -4.54, "PBEsol": -4.35, "RPBE": -4.39}, {"member": "coincidence interface of Ru(0001) with bcc Ta(110)", "note": "The clean Ru parts more easily within itself, so this isn't where the joint would break, and its own atoms may also gain by staying on the other face. ", "r²SCAN": -4.78, "PBEsol": -4.57, "RPBE": -4.64}, {"member": "coincidence interface of Ru(0001) with Ta-terminated WC-type TaN(0001)", "note": "In r²SCAN, on the faces, the cell without the guest is magnetic, which may be an artefact. The clean Ru parts more easily within itself, so this isn't where the joint would break, and its own atoms may also gain by staying on the other face. ", "r²SCAN": -5.03, "PBEsol": -4.75, "RPBE": -4.88}], "agreement": {"margin": 0.05, "all methods": {"on_each_member's_sign": {"agree": 10, "disagree": 0}, "on_each_pair's_order": {"agree": 33, "disagree": 2, "too_close_to_tell": 1}}, "PBEsol against r²SCAN": {"on_each_member's_sign": {"agree": 9, "disagree": 0}, "on_each_pair's_order": {"agree": 33, "disagree": 2, "too_close_to_tell": 1}, "mean_difference": 0.171, "mean_absolute_difference_as_percent_of_the_mean_size": 4.7, "mean_absolute_difference_in_changes_between_members_as_percent_of_their_mean_size": 14.3}, "RPBE against r²SCAN": {"on_each_member's_sign": {"agree": 9, "disagree": 0}, "on_each_pair's_order": {"agree": 35, "disagree": 0, "too_close_to_tell": 1}, "mean_difference": 0.111, "mean_absolute_difference_as_percent_of_the_mean_size": 3.8, "mean_absolute_difference_in_changes_between_members_as_percent_of_their_mean_size": 13.1}}}, {"quantity": "change in the ideal work of separation, in eV for each guest, when the interface is parted into two free faces, with the guest on the face of the other material", "methods_and_checks": [{"for": ["coincidence interface of Ru(0001) with two sheets of graphene"], "about": "r²SCAN+rVV10 relaxations, from a learned potential's search, with the other methods as single points on those structures, scaled to their own lattices. They're at 0 K, with one guest in a small periodic cell. In our tests on 6 cases at interfaces, twice the area moved the lowest segregation energy by 0.04 eV on average (8% of the mean size, and at most 0.11 eV), and the change in the work of separation by 0.07 eV on average (8% of the mean size, and at most 0.18 eV). Harder searches on other potentials found a form over 0.05 eV lower, in the bulk or at the interface, in none of 20 random cases, and on the faces in 4 of 20. None of those tests had a compound wire or SiO2. This sort missed its lab check, of the sign of a guest's effect on adhesion. With the guest in the lowest form that counted on either face, r²SCAN (in some cases r²SCAN+rVV10) had the right sign in 12 of 13 cases where it lowers a measured adhesion, and in 6 of 11 where it raises one (3 of 11 before we found values on oxides' faces unsound, and stopped counting them). With the guest kept on the wire's face those were 9 of 13 and 9 of 11. Most of the measurements are loose, and a bare face can be far more reactive than a real one."}, {"for": ["coincidence interface of Ru(0001) with Al-terminated α-Al2O3(0001)", "coincidence interface of Ru(0001) with β-Si3N4(0001)", "coincidence interface of Ru(0001) with N-terminated WC-type TaN(0001)", "coincidence interface of Ru(0001) with N-terminated wurtzite AlN(000-1)", "coincidence interface of Ru(0001) with Si-terminated 3C-SiC(111)", "coincidence interface of Ru(0001) with Ti(0001)", "coincidence interface of Ru(0001) with bcc Ta(110)", "coincidence interface of Ru(0001) with Ta-terminated WC-type TaN(0001)"], "about": "r²SCAN relaxations, from a learned potential's search, with the other methods as single points on those structures, scaled to their own lattices. They're at 0 K, with one guest in a small periodic cell. In our tests on 6 cases at interfaces, twice the area moved the lowest segregation energy by 0.04 eV on average (8% of the mean size, and at most 0.11 eV), and the change in the work of separation by 0.07 eV on average (8% of the mean size, and at most 0.18 eV). Harder searches on other potentials found a form over 0.05 eV lower, in the bulk or at the interface, in none of 20 random cases, and on the faces in 4 of 20. None of those tests had a compound wire or SiO2. This sort missed its lab check, of the sign of a guest's effect on adhesion. With the guest in the lowest form that counted on either face, r²SCAN (in some cases r²SCAN+rVV10) had the right sign in 12 of 13 cases where it lowers a measured adhesion, and in 6 of 11 where it raises one (3 of 11 before we found values on oxides' faces unsound, and stopped counting them). With the guest kept on the wire's face those were 9 of 13 and 9 of 11. Most of the measurements are loose, and a bare face can be far more reactive than a real one."}], "members": [{"member": "coincidence interface of Ru(0001) with two sheets of graphene", "note": "In RPBE+D4, at the interface, the program questioned a state or an energy (dispersion_reference_change).", "r²SCAN+rVV10": -0.18, "rev-vdW-DF2": -0.16, "RPBE+D4": -0.13}, {"member": "coincidence interface of Ru(0001) with Al-terminated α-Al2O3(0001)", "note": "Some forms at the interface were set aside, since their host stayed below the clean cell's energy without the guest. So that cell isn't its own lowest form.", "r²SCAN": -2.62, "PBEsol": -2.33, "RPBE": -2.86}, {"member": "coincidence interface of Ru(0001) with β-Si3N4(0001)", "note": "So its faces are metastable, and the value of a guest that disturbs them is unsure by up to about 0.7 eV. The bare Si3N4 is rough and soft. ", "r²SCAN": -2.64, "PBEsol": -2.18, "RPBE": -2.73}, {"member": "coincidence interface of Ru(0001) with N-terminated WC-type TaN(0001)", "note": "Relaxed again without the guest, the host of the form on the TaN ends in another form, 0.57 eV below the clean parted cell in r²SCAN. The guest's energies there count from that host. If it takes that form only once the guest has gone, they're too high by as much. So its faces are metastable, and the value of a guest that disturbs them is unsure by up to about 0.5 eV.", "r²SCAN": -5.21, "PBEsol": -4.81, "RPBE": -5.18}, {"member": "coincidence interface of Ru(0001) with N-terminated wurtzite AlN(000-1)", "note": "In r²SCAN, PBEsol and RPBE, on the faces, the cell without the guest is magnetic, and the guest can change its moments. ", "r²SCAN": -2.85, "PBEsol": -2.94, "RPBE": -3.05}, {"member": "coincidence interface of Ru(0001) with Si-terminated 3C-SiC(111)", "note": "In r²SCAN, PBEsol and RPBE, on the faces, the cell without the guest is magnetic, and the guest can change its moments. ", "r²SCAN": -5.13, "PBEsol": -5.14, "RPBE": -5.14}, {"member": "coincidence interface of Ru(0001) with Ti(0001)", "note": "Some forms at the interface were set aside, since their host stayed below the clean cell's energy without the guest. So that cell isn't its own lowest form. A form at the interface that relaxed about 3.1 eV lower isn't counted, since in it the guest had moved into a grain. In r²SCAN, PBEsol and RPBE, on the faces, the cell without the guest is magnetic, and the guest can change its moments. The clean Ru parts more easily within itself, so this isn't where the joint would break, and its own atoms may also gain by staying on the other face.", "r²SCAN": -5.77, "PBEsol": -5.51, "RPBE": -5.65}, {"member": "coincidence interface of Ru(0001) with bcc Ta(110)", "note": "The clean Ru parts more easily within itself, so this isn't where the joint would break, and its own atoms may also gain by staying on the other face. ", "r²SCAN": -5.68, "PBEsol": -5.31, "RPBE": -5.45}, {"member": "coincidence interface of Ru(0001) with Ta-terminated WC-type TaN(0001)", "note": "In r²SCAN, on the faces, the cell without the guest is magnetic, which may be an artefact. The clean Ru parts more easily within itself, so this isn't where the joint would break, and its own atoms may also gain by staying on the other face. ", "r²SCAN": -6.33, "PBEsol": -5.97}]}]}